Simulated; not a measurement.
{"formula": "Na2AuAs", "space_group": "Cmcm", "property": "Seebeck coefficient against doping and temperature", "of": {"carriers": "holes"}, "method": {"name": "Boltzmann equation at a constant relaxation time, on r²SCAN's bands with spin–orbit coupling", "program": "Our DFT code and BoltzTraP2 26.3.1", "known_error": "In our tests on 18 doped crystals with gaps under 1 eV in r²SCAN, it missed 76 measured coefficients by 24 μV/K in the median, and nine in ten by under 100."}, "notes": ["BoltzTraP2 interpolated the bands from 547 k-points that symmetry leaves distinct, and misses further points near the edges by about 1 meV.", "The undoped values hang on the gap, and the coefficient above all on the assumption that electrons and holes have the same relaxation time. At 300 K they hold only for a perfect crystal, since a real one's defects can outnumber so few carriers.", "Each mass is that of one parabolic band with as many holes and the same conductivity or Seebeck coefficient. Those are of the holes alone, and count the undoped crystal's own among them.", "While one sign of carrier conducts, the coefficient depends on how the relaxation time changes with energy, and not on its length. The second set of values has scattering in proportion to the density of states, which in doped crystals missed measurements by more, nearly always falling short, and sometimes had the wrong sign.", "The highest power factor is sought among the dopings of 10¹⁷ to 10²¹ per cm³ that give the coefficient the carriers' own sign, and leave the Fermi level within 0.5 eV of the gap.", "Doping only moves the Fermi level in the static crystal's bands, which is crude at 10²¹ per cm³. Phonon drag and polarons are left out, and whether the crystal can be so doped or so heated isn't calculated.", "The remaining notes are on the crystal's structure and ground state.", "With spin–orbit coupling a gap in r²SCAN is usually too narrow, so it needn't be nearer the real one than the gap without."], "caution": "Some of these results are doubtful; see the notes after them.", "structure": {"cell": {"a": 8.792, "b": 7.092, "c": 5.755}, "sites": [["Na", "8g", 0.1792, 0.3464, 0.25], ["Au", "4a", 0, 0, 0], ["As", "4c", 0, 0.71, 0.25]], "relaxed_in": "r²SCAN", "starting_structure": "a calculated one from the Materials Project"}, "values": {"net_doping_per_cm3": [1e+18, 1e+19, 1e+20, 1e+21], "seebeck_coefficient_microvolt_per_K": {"300 K": [549, 352, 165, 31], "600 K": [191, 415, 232, 66], "900 K": [-78, 147, 268, 100]}, "seebeck_coefficient_with_scattering_by_density_of_states_microvolt_per_K": {"300 K": [488, 294, 125, 7], "600 K": [-272, 309, 190, 27], "900 K": [-258, -186, 191, 52]}, "seebeck_coefficient_by_axis_microvolt_per_K": {"a": {"300 K": [573, 376, 181, 45], "600 K": [-168, 401, 250, 96], "900 K": [-236, -75, 282, 137]}, "b": {"300 K": [554, 357, 168, 41], "600 K": [132, 422, 244, 94], "900 K": [-114, 121, 295, 145]}, "c": {"300 K": [548, 351, 164, 29], "600 K": [223, 415, 230, 62], "900 K": [-58, 165, 266, 93]}}, "conductivity_over_relaxation_time_1e18_per_ohm_m_s": {"300 K": [0.092, 0.91, 8.5, 50], "600 K": [0.16, 0.73, 6.9, 46], "900 K": [1.1, 1.1, 5.7, 41]}, "conductivity_over_relaxation_time_by_axis_1e18_per_ohm_m_s": {"a": {"300 K": [0.0076, 0.076, 0.78, 5.4], "600 K": [0.03, 0.073, 0.69, 5.5], "900 K": [0.29, 0.21, 0.64, 5.4]}, "b": {"300 K": [0.018, 0.18, 1.7, 11], "600 K": [0.036, 0.15, 1.5, 11], "900 K": [0.29, 0.28, 1.3, 11]}, "c": {"300 K": [0.25, 2.5, 23, 130], "600 K": [0.41, 2.0, 19, 120], "900 K": [2.8, 2.9, 15, 110]}}, "undoped_seebeck_coefficient_microvolt_per_K": {"300 K": -118, "600 K": -102, "900 K": -103}, "undoped_seebeck_coefficient_with_scattering_by_density_of_states_microvolt_per_K": {"300 K": -675, "600 K": -363, "900 K": -260}, "undoped_seebeck_coefficient_by_axis_microvolt_per_K": {"a": {"300 K": -641, "600 K": -352, "900 K": -247}, "b": {"300 K": -223, "600 K": -163, "900 K": -138}, "c": {"300 K": -51, "600 K": -69, "900 K": -84}}, "undoped_conductivity_over_relaxation_time_1e18_per_ohm_m_s": {"300 K": 0.00073, "600 K": 0.16, "900 K": 1.1}, "undoped_conductivity_over_relaxation_time_by_axis_1e18_per_ohm_m_s": {"a": {"300 K": 0.0002, "600 K": 0.043, "900 K": 0.3}, "b": {"300 K": 0.00017, "600 K": 0.038, "900 K": 0.3}, "c": {"300 K": 0.0018, "600 K": 0.39, "900 K": 2.8}}, "undoped_carriers_of_each_sign_per_cm3": {"300 K": 3100000000000000.0, "600 K": 7.5e+17, "900 K": 6.3e+18}, "fermi_level_below_the_valence_band_top_eV": {"300 K": [-0.1, -0.04, 0.03, 0.2], "600 K": [-0.24, -0.14, -0.01, 0.19], "900 K": [-0.3, -0.24, -0.08, 0.16]}, "conductivity_mass_in_electron_masses": {"300 K": [0.31, 0.31, 0.33, 0.57], "600 K": [0.39, 0.39, 0.41, 0.62], "900 K": [0.48, 0.49, 0.5, 0.69]}, "seebeck_mass_in_electron_masses": {"300 K": [1.5, 1.5, 1.5, 1.0], "600 K": [1.4, 1.4, 1.4, 1.1], "900 K": [1.3, 1.3, 1.3, 1.2]}, "highest_power_factor_over_relaxation_time_1e10_W_per_m_K2_s": {"300 K": 23, "600 K": 40, "900 K": 54}, "doping_at_that_power_factor_per_cm3": {"300 K": 1e+20, "600 K": 2e+20, "900 K": 3e+20}, "seebeck_coefficient_at_that_power_factor_microvolt_per_K": {"300 K": 165, "600 K": 176, "900 K": 175}, "gap_of_these_bands_eV": 0.44}, "ground_state": {"method": "r²SCAN", "program": "our DFT code", "energy_above_hull_meV_per_atom": 0, "magnetic_order": "none"}, "repeats": [{"of": "Boltzmann transport at a constant relaxation time", "report": ["It rests on VASP's bands in r²SCAN, with spin–orbit coupling. Only the bands were repeated. Any amount by which they were moved apart is set by the first code's gaps, and is unchecked. The interpolation, the sums and what is assumed of the scattering are the same for both codes.", "The bands then have a gap of 0.56 eV.", "At the same dopings, the Seebeck coefficients in μV/K are 568, 370, 181 and 37 at 300 K; 471, 443, 249 and 78 at 600 K; −98, 288, 292 and 115 at 900 K.", "Undoped, the coefficient is −243 at 300 K; −174 at 600 K; −152 at 900 K.", "The doped conductivities over the relaxation time, in 10¹⁸/(Ω m s), are 0.072, 0.72, 6.9 and 44 at 300 K; 0.071, 0.58, 5.6 and 40 at 600 K; 0.52, 0.64, 4.6 and 36 at 900 K."], "run_times": {"this_calculation": ["BoltzTraP2, band interpolation and Boltzmann transport (8 atoms, 6 bands, 544 irreducible k-points): 16 s on 4 vCPUs (AMD EPYC).", "BoltzTraP2, band interpolation and search for valleys (8 atoms, 6 bands, 544 irreducible k-points): 14 s on 4 vCPUs (AMD EPYC)."]}}], "notes_on_the_results": {"notes": ["The undoped crystal's own electrons and holes change the coefficient by 10 μV/K or more up to 10¹⁹ per cm³ at 600 K and up to 10¹⁹ at 900 K, and the second set's often at heavier doping and lower temperature too. Those values, of which some even have their sign reversed, hang on the gap, and on giving electrons and holes the same relaxation time. r²SCAN usually makes a gap too narrow. HSE06 gives these bands a gap of 0.69 eV.", "The bands have a gap of 0.44 eV, against a gap of 0.58 eV without spin–orbit coupling.", "Within 0.3 eV of their top, the valence bands have maxima at a point near k = (0.01, 0.57, 0) (2 valleys), at the zone-boundary point k = (1, 0, 0) (one valley, 0.03 eV lower) and at a point near k = (0.01, 0.79, 0) (2 valleys, 0.26 eV lower). Here k is in the reciprocal axes of the conventional cell. Valleys with a barrier of under 15 meV between them count as one.", "The values without an axis are for grains of all orientations side by side. It can conduct under 5% as well along a as it does at best, so the coefficient there is of little use, and a few carriers of the other sign can set it.", "The remaining notes are on the crystal's structure and ground state.", "At its size, the gap in r²SCAN is typically 20 to 40% too narrow, by our tests, and can be under half the real one."]}, "run_times": {"this_property": ["Our DFT code, r²SCAN+SOC single point with band energies, 4 runs (8 atoms, 96 k-points): from 12 s (bands at 48 k-points) to 43 s (bands at 198 k-points) on 16 vCPUs (Intel Xeon), summing to 96 s.", "BoltzTraP2, band interpolation and Boltzmann transport (8 atoms, 6 bands, 547 irreducible k-points): 17 s on 4 vCPUs (Intel Xeon).", "BoltzTraP2, band interpolation and search for valleys (8 atoms, 6 bands, 547 irreducible k-points): 15 s on 4 vCPUs (Intel Xeon).", "Together these used 28 vCPU-minutes."]}}